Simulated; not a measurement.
{"formula": "SrLaFeTiO6", "space_group": "F-43m", "property": "piezoelectric response", "method": {"name": "r²SCAN+U (U = 2.5 eV on Fe and 1.4 eV on Ti), from the Berry phases and stresses of strained cells, the Born charges and the vibrations at Γ, at 0 K", "program": "dft", "known_error": "In our tests of r²SCAN on three crystals like wurtzite, d₃₃ was 2 to 20% from the measured one, and a soft crystal's coefficients, or those whose electrons' and atoms' parts largely cancel, can be much further off; none of those tests was on a magnet."}, "notes": ["The remaining notes are on the crystal's structure and ground state.", "In our tests on oxides, the gap in r²SCAN with a U missed measured ones by 0.5 eV on average, and was about as often too wide as too narrow.", "r²SCAN+U can choose the wrong magnetic order, or give one to a crystal that really has none."], "structure": {"cell": {"a": 7.842}, "sites": [["Sr", "4a", 0, 0, 0], ["La", "4b", 0.5, 0.5, 0.5], ["Fe", "4c", 0.25, 0.25, 0.25], ["Ti", "4d", 0.75, 0.75, 0.75], ["O", "24g", 0.5029, 0.25, 0.25]], "relaxed_in": "r²SCAN+U (U = 2.5 eV on Fe and 1.4 eV on Ti)", "starting_structure": "a calculated one from the Materials Project"}, "values": {"largest_longitudinal_e_C_per_m2": null, "largest_longitudinal_d_pC_per_N": null, "largest_shear_d_pC_per_N": null, "size_of_hydrostatic_d_pC_per_N": null, "largest_longitudinal_g_mV_m_per_N": null, "largest_thickness_coupling_k2_percent": null, "largest_shear_thickness_coupling_k2_percent": null, "largest_clamped_film_e31f_C_per_m2": null, "largest_harvesting_figure_GPa": null, "e_C_per_m2": null, "d_pC_per_N": null}, "ground_state": {"method": "r²SCAN+U", "program": "dft", "energy_above_hull_meV_per_atom": 43, "magnetic_order": "antiferromagnetic"}, "notes_on_the_results": {"notes": ["No reliable coefficients were found. A vibration at Γ is imaginary, at 185i cm⁻¹, so in r²SCAN+U the crystal would distort, unless zero-point motion or heat holds it. The response to a strain is given only at a minimum. That vibration's kinetic energy is 100% O. Moving the atoms along the vibration at 185i cm⁻¹ would lower the space group to I-4, R3 or Cm, or further, depending on how its components are combined."]}, "run_times": {"this_property": ["r²SCAN+U finite-difference Γ-point phonons with their ground state (20 atoms, 64 k-points, spin-polarised): 9.2 min on 16 vCPUs (AMD EPYC).", "r²SCAN+U single point with Berry-phase polarisation, 12 runs (20 atoms, 6×6×6 k-mesh, spin-polarised): 87 s to 4.1 min each on 16 vCPUs, summing to 30 min.", "r²SCAN+U single point with Berry-phase polarisation, 5 runs (20 atoms, 6×6×6 k-mesh, spin-polarised): 20 to 28 s each on one H100 GPU, summing to 1.9 min.", "HSE06 single point (20 atoms, 25 k-points, spin-polarised): 40 s on 16 vCPUs (AMD EPYC).", "HSE06 DFPT permittivity and Born charges with their ground state (20 atoms, 25 k-points, spin-polarised): 3.2 min on 32 vCPUs (AMD EPYC).", "Together these used 12 vCPU-hours and 1.9 min of an H100."]}}